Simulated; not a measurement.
{"film": "amorphous In–Ga oxide (In:Ga = 3:1)", "defect": "an added H₂ molecule", "series": "H₂ molecules in amorphous In–Ga oxide (In:Ga = 3:1), from site to site", "method": "Plane-wave PAW DFT in our DFT code, at the one k-point (¼, ¼, ¼) and at the film's own fixed lattice. r²SCAN found the structures, with the middle of a smooth cutoff at 330 eV in the searches and then at 540 eV. HSE06, DD-PBE0 and HISS are single points at those structures, at 510 eV. DD-PBE0 has 1/ε∞ = 0.255 of exact exchange, by the film's calculated ε∞, and HISS is a double range-separated hybrid. An even number of electrons was relaxed without spin, and then tested for a lower magnetic state in r²SCAN, but in the hybrids only at saddles with a narrow gap. \"HSE06, relaxed\" is no single point, but has each structure converged again in HSE06. At each charge DFT relaxed starting structures about the site, and for a full shell that stayed there a learned potential proposed more. The lowest form at the site was taken, which needn't be the lowest in the cell. Where hops were searched, it then settled, step by step, into any lower minimum that it reaches with its electrons kept, either over less than 0.2 eV or, if that minimum is no hop away, by a way no higher than its lowest hop. Values are for the settled form unless they say otherwise. Only intact H₂ was searched, and a split pair may lie lower. Its turning is treated as a harmonic vibration, which is crude in a wide void. A formation energy has the Fermi level at the conduction edge, counts O from ½O₂ and H from ½H₂ at rest, and has Kumagai and Oba's correction for a charge's images. A level (q/q′) is the Fermi level at which those charges tie. Levels are counted from the same method's conduction edge in the perfect cell, with its atoms at rest, so a negative one is in the gap and a positive one in the band. That edge is at Γ, from a 2×2×2 mesh. Electrons that spread over more than a quarter of the atoms are the band's, and give no value. Atoms' shares and charges, lengths and harmonic wavenumbers are r²SCAN's. A free energy adds the ideal gas and three modes for each atom that comes or goes, and no other change in the film's vibrations or edges. To see whether the glass itself had relaxed, each full shell's form was undone, with any missing O put back in the best of up to 25 holes. A form one hop away wasn't, and may include such a gain. It's the end of one of the lowest few hops, and others may end lower. In, Ga and Zn count as bonded to O within 2.65, 2.35 and 2.5 Å, and to H within 2.45, 2.2 and 2.25. A bond to O is broken or made if it passes that by 0.15 Å on both sides. Coordinates are in Å from the O, the vacant site, the H or the middle of two H.", "film's_making": "The film is modelled by 8 cubic, periodic and stoichiometric cells of 180 atoms, with no surface and no hydrogen of their own. A learned potential cooled each from a melt, at 10 K/ps from 1,900 to 700 K, at no pressure. r²SCAN relaxed the cells to zero pressure, though a cube keeps a shear stress of about 1 GPa, and aged them: it put a vacancy (neutral, and +2) or a proton at each O, or a hydride beside each metal atom, relaxed, undid that and relaxed again, and kept any form that was over 0.04 eV lower with no O–O or metal–metal bond. A wider search can still find lower ones. A sputtered or ALD film isn't made so, and its structure may differ.", "known_errors": "At 34 sites r²SCAN's search was repeated with twice the effort and another seed. Of their 60 forms, 49 kept their energy within 0.05 eV. Seven came out lower, by up to 0.4 eV (about 30% of r²SCAN's gap), and four higher, by up to 0.75. Forms in five compositions were relaxed again in cells eight times as large, in r²SCAN at the lower cutoff and with no new search. Some bare vacancies then gave their electrons to the band, and fell by 0.4 to 1.5 eV (30% of r²SCAN's gap or more), so the small cell can hold forms that a film wouldn't. They were all three neutral ones whose filled level lay within 0.3 eV of the conduction edge, three of 13 from there to 0.7, and seven of nine at +1 within 0.6, but none of 13 deeper forms. With electrons kept at the defect, 39 levels moved by 0.05 eV (root mean square; 4% of that gap), and 81 formation energies by 0.06, but 20 others, in which more than five atoms move over 0.5 Å, by 0.18 (15%). At the same structures, 16 r²SCAN levels differed in VASP by 0.04 eV, and 40 formation energies by 0.07 (root mean squares; 3 and 5% of the gap). From each method's conduction edge, 29 levels lay on average 0.57 eV higher in r²SCAN than in the RPA with G₀W₀'s edge, and 0.40 higher in HSE06 (19 and 14% of G₀W₀'s gap). DD-PBE0's and HISS's differed from the RPA's by 2 and 5% of it (root mean squares), though their gaps are 17% wider.", "lab_check": "We found no measured energy of H₂ in such a film, so that is unchecked. In crystalline ZnO, r²SCAN's harmonic H–H stretch was 1.4% under the one that measured lines imply.", "cell": {"atoms": "In54 Ga18 O108", "side_Å": 13.36, "film's_density_g/cm³": 6.51}, "site": "cell 2, site 149, an O that was chosen beside its cell's widest void", "cell's_gap_eV": {"r²SCAN": 1.31, "HSE06": 2.28, "DD-PBE0": 3.02, "HISS": 3.21, "HSE06, relaxed": 2.39}, "charges": [{"charge": "0", "starting_structures": "33, of which 6 went to another place or bonding", "hydrogen_is": "H₂", "hydrogen": [{"nearest_O_Å": 2.256, "other_H_Å": 0.745, "Bader_charge_e": -0.01}, {"nearest_O_Å": 2.363, "other_H_Å": 0.745, "Bader_charge_e": -0.01}], "from_the_chosen_site_Å": 2.53, "film's_change": {"furthest_move": "O by 0.29 Å"}, "atoms_within_3.5_Å_xyz": "H 0.30 0.22 0.05; H -0.30 -0.22 -0.05; O 0.73 2.01 1.36; O -0.88 -2.19 -1.22; O -1.32 -1.36 1.87; O 2.38 -0.39 -1.12; In -1.30 1.03 2.16; O -1.34 0.69 -2.32; In 1.18 -2.05 -1.49; O -2.41 1.52 0.46; O 1.11 -2.70 0.68; In 0.54 -1.87 2.72; In -2.34 -1.12 -2.15; In -1.10 -3.23 0.54; In -1.99 2.54 -1.27; O 2.30 -0.64 2.53", "H's_wavenumbers_cm⁻¹": [4332, 594, 508, 451, 358, 267], "formation_energy_eV": {"r²SCAN": 0.28, "HSE06": 0.42, "DD-PBE0": 0.41, "HISS": 0.42, "HSE06, relaxed": 0.38}, "to_add_for_a_free_energy_eV": {"for its H, against 0.05 bar of H₂": {"100 °C": 0.6, "250 °C": 0.81, "400 °C": 1.02}}}], "note_on_the_runs": "A run of rough relaxations has up to four, with the time of all and the steps of the longest.", "run_times": ["rough r²SCAN relaxations of a search, in our DFT code, 11 runs (180 to 182 atoms): 44 to 623 s each on 8 vCPUs (AMD EPYC, Intel Xeon).", "relaxations with a learned potential, and not DFT (182 atoms): 9 s on one shared H100.", "r²SCAN relaxation and single point, in our DFT code, 2 runs (180 to 182 atoms): 203 to 233 s each on 8 vCPUs (AMD EPYC).", "single points in HSE06, DD-PBE0, HISS, with the search for lower states, in our DFT code (182 atoms): 58 s on one H100.", "HSE06 relaxation and single point, in our DFT code (182 atoms): 31 s on one H100.", "r²SCAN force constants by finite differences, in our DFT code (182 atoms): 400 s on 8 vCPUs (AMD EPYC).", "the molecule H₂ in each method, in our DFT code (2 atoms): 44 s on one H200.", "single points in HSE06, DD-PBE0, HISS, with the search for lower states, in our DFT code (180 atoms): 1,654 s on 16 vCPUs (Intel Xeon).", "HSE06 relaxation and single point, in our DFT code (180 atoms): 451 s on 16 vCPUs (AMD EPYC).", "single points in r²SCAN, HSE06, DD-PBE0, HISS, with the search for lower states, in our DFT code (180 atoms): 11,593 s on 32 vCPUs (Intel Xeon).", "single points in HSE06, with the search for lower states, in our DFT code (180 atoms): 43 s on one H100."]}